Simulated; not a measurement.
{"defect": "interstitial O", "place": "3.2 Å into the amorphous ZrO₂ from interface 3, the second interface of SiO₂ with ZrO₂", "stack": "ZrO₂/SiO₂ on Si(001)", "series": ["interstitial O in a stack of ZrO₂/SiO₂ on Si(001), by its depth at interface 3, the second interface of SiO₂ with ZrO₂"], "model": "The clean cell has 289 atoms and is 10.9 × 10.9 Å in the plane. It repeats 16 Å of Si, 6 Å of amorphous SiO₂, 10 Å of amorphous ZrO₂ and 6 Å of amorphous SiO₂, with no vacuum. The cell is a periodic stack of 16 Å of Si(001), at its own r²SCAN lattice in the plane, and 10 Å of amorphous ZrO₂, of about 5.5 g/cm³, with 6 Å of amorphous SiO₂ between them on each side. The channel's two faces have 24 Si–O and 4 Si–H bonds, and 2 Si–Si between their own atoms. The film has just enough oxygen to close every shell. The learned potentials NEP89 and PET-MAD melted the film and cooled it over about 160 ps, with restraints that kept the faces' chosen bonds, the layers and a small dipole, and kept it from crystallising. It was chosen from several such quenches for a clean gap and a weak field in the channel, in r²SCAN, as HfO₂/SiO₂ on Si(001), whose elements were then changed. r²SCAN made and undid 12 defects in it, to let it settle, and relaxed its atoms and its period. A real interface has many local structures, and this is only one model.", "method": "Plane-wave PAW DFT in our DFT code, with waves that fade out about a cutoff of 510 eV and end at 561, the one k-point (¼, ¼, ¼) and 0.01 eV of Gaussian smearing. The meta-GGA r²SCAN and the screened hybrid HSE06 each relaxed all the atoms, at a fixed lattice. The learned potential PET-MAD, which knows no charge, relaxed 76 starts near this site and proposed 20 forms. Rough neutral single points, and then the relaxed states' orbitals, suggested which charges could be stable with the Fermi level between about -1.6 and 1.8 eV on HSE06's scale below. No charge past ±4 was tried, nor past ±2 in a cell that differs from the clean one only by an O atom or an added H. r²SCAN relaxed the likeliest forms, and some that were built by rule, with the charge 0, −1 or −2. In each charge that it held, it also relaxed any new form among the lowest two that another learned potential found from those forms and 32 or more distortions. That search had two rounds, whose starts and forms are counted together, repeats included. The second had more and other distortions, and handed up to twice as many forms to r²SCAN. HSE06 relaxed the lowest of them and further starts, with the charge −1 or −2. Each charge's lowest state was then solved again, in every functional, with a free spin and a search for lower electronic states. A charge counts only if it stays at the defect. Its periodic images are removed by this study's own solution of Komsa and Pasquarello's model, with a Gaussian charge and a fitted dipole between layers of calculated permittivity, lined up at the far atoms. As a check, HSE06 relaxed each state again in a cell of twice the area, without that search. A layer's band edges are calculated apart, in the same functional on a k-mesh, and lined up by the potential at its inner atoms. They are the bulk material's, and lack a thin layer's confinement, though a monolayer's are those of the lone sheet. A crystal's have r²SCAN's shift from spin–orbit coupling, which nothing else has, and a glass's lie in the tails of its bands. No energy has vibrations or temperature.", "known_errors": "Against 10 measured levels of dangling bonds at Si and SiC under SiO₂, HSE06 was 0.58 eV off on average (28% of the gap). That failed our check, as it did no better between like cases than predicting no change. On Si its +1/0 levels were on average 0.31 eV too low (28%), and its 0/−1 levels 0.13 eV too high (12%). On SiC those of a C adatom over a second-layer C, which may not be the measured centre, were 2.01 eV too high (62%). Against 46 measured levels of main-group defects in bulk crystals, placed in the middle of such stacks' channels, HSE06 gave a value for 43, and was 0.13 eV off on average (7% of the gap). That missed our marks, but beat predicting no change between like cases. Against 24 measured levels of transition metals placed likewise, HSE06 was 0.18 eV off on average (13% of the gap). That passed our check. Against 9 measured levels in insulators, which are less surely assigned, HSE06 gave a value for 7, and was 0.54 eV off on average (8% of the insulator's calculated gap), mostly too low. That missed our marks, but beat predicting no change between like cases. Against 36 measured valence offsets at insulators, HSE06 was 0.73 eV off on average (36% of their size), mostly too low. That missed our marks, but beat predicting no change between like cases. HSE06's isotropic hyperfine couplings were a median of 22% from 9 measured ones. That missed our marks, but beat predicting no change between like cases. This stack's HSE06 barrier for holes from Si into amorphous SiO₂, as a mean over its interfaces, is 0.61 eV (14%) under the median of 4 laboratories' measurements. This stack's HSE06 barrier for electrons from the valence edge of Si into amorphous SiO₂, as a mean over its interfaces, is 0.63 eV (15%) under the median of 2 laboratories' measurements. A 4×4 k-mesh moved r²SCAN's formation energies of seven defects by up to 0.03 eV (about 1%) in a stack on Si that is 12 Å wide, and a Si vacancy's by 0.18 eV (about 5%) in one of 11 Å. The search for forms had one round unless the method says two, and it can miss a lower one, above all in a glass. After one round, a harder search put some charge over 0.1 eV lower in r²SCAN in 18 of 70 random defects, by 0.55 eV on average (19% of those formation energies) and up to 1.3. After two, a third round did so in 8 of 50 others, by 0.47 eV on average (23% of those formation energies) and up to 1.0. A state with fewer than two unpaired electrons had our DFT code's light search for lower electronic states, and its standard one lowered none of 180 such states. In 139 defects, VASP's r²SCAN levels on the same structures differed by 0.02 eV on average (0.8% of the first layer's HSE06 gap).", "notes": ["A cell of twice the area moves HSE06's energy of charge −2 by -0.59 eV, so the values aren't converged to better than that.", "In a cell of twice the area, charge −2 relaxed to other bonds, which is part of its change there.", "None of the other charges that were tried gave HSE06 a deep level in that range. This cell can't show a shallow level.", "The defect may have further levels in its own layer's wider gap, since a charge whose orbital lies in the bands of Si can't be kept on it here."], "conventions": "Edges, levels and orbitals count from each functional's own valence edge of Si, where that layer comes nearest to the defect. A formation energy has the Fermi level there, and exchanges atoms with O₂ molecules. Atoms keep their numbers in the clean stack. The near atoms' places count from the defect's centre, with z across the layers. Each is at its periodic image nearest that, so a bond may cross the cell's edge. An IAO charge is an atom's charge in our DFT code's intrinsic atomic orbitals.", "band_edges_eV": {"HSE06": {"Si": {"valence": 0.0, "conduction": 1.13}, "amorphous ZrO₂": {"valence": -3.24, "conduction": 1.82}, "amorphous SiO₂": {"valence": -3.85, "conduction": 3.62}}, "HISS": {"Si": {"valence": 0.0, "conduction": 1.41}, "amorphous ZrO₂": {"valence": -3.66, "conduction": 2.19}, "amorphous SiO₂": {"valence": -4.37, "conduction": 4.17}}, "TASK": {"Si": {"valence": 0.0, "conduction": 1.0}, "amorphous ZrO₂": {"valence": -3.01, "conduction": 1.67}, "amorphous SiO₂": {"valence": -3.62, "conduction": 4.88}}, "r²SCAN": {"Si": {"valence": 0.0, "conduction": 0.76}, "amorphous ZrO₂": {"valence": -2.78, "conduction": 1.22}, "amorphous SiO₂": {"valence": -3.26, "conduction": 3.1}}, "G₀W₀ from HSE06, in the bulk crystal, on HSE06's scale, with no like correction to the defect's levels": {"known_error": "G₀W₀'s edges aren't shown to be better than the hybrids'. It has no vertex terms or vibrations, its gap of Si is 1.41 eV, or 26% over the 1.12 measured at room temperature, and a start from r²SCAN made seven crystals' gaps 6 to 15% narrower.", "Si": {"valence": -0.55, "conduction": 0.86}}}, "lowest held charges as the Fermi level rises through the gap of Si": {"HSE06": ["−2"], "HISS": ["−2"], "TASK": ["−2"], "r²SCAN": ["−2"]}, "charge_states": [{"charge": "−2", "formation_energy_eV": {"HSE06": -2.61, "HISS": -2.46, "r²SCAN": -3.56}, "in_HSE06": {"net_spin_moment_mu_B": 0, "atoms": [{"atom": "O290", "bonds_angstrom": {"Zr136": 2.034, "Zr287": 2.178, "Zr204": 2.298}, "bond_angles_degrees": [101.7, 106.9, 151.4], "iao_charge": -0.83}, {"atom": "Zr136", "bonds_angstrom": {"O226": 2.011, "O290": 2.034, "O288": 2.1, "O238": 2.122, "O167": 2.147, "O124": 2.147}, "iao_charge": 1.57, "iao_charge_in_the_clean_stack": 1.61}, {"atom": "O165", "bonds_angstrom": {"Zr148": 2.011, "Zr168": 2.191, "Zr274": 2.246}, "bond_angles_degrees": [110.1, 110.5, 117.1], "iao_charge": -0.81, "iao_charge_in_the_clean_stack": -0.82}, {"atom": "Zr150", "bonds_angstrom": {"O247": 2.006, "O246": 2.086, "O218": 2.112, "O248": 2.134, "O261": 2.26, "O124": 2.267}, "iao_charge": 1.66, "iao_charge_in_the_clean_stack": 1.65}, {"atom": "O178", "bonds_angstrom": {"Si222": 1.591, "Zr250": 2.097}, "bond_angles_degrees": [111.3], "iao_charge": -0.9, "iao_charge_in_the_clean_stack": -0.91}, {"atom": "Zr253", "bonds_angstrom": {"O197": 1.99, "O179": 2.053, "O195": 2.078, "O231": 2.114, "O121": 2.157, "O244": 2.435}, "iao_charge": 1.62, "iao_charge_in_the_clean_stack": 1.61}, {"atom": "O259", "bonds_angstrom": {"Si189": 1.612, "Zr260": 1.954}, "bond_angles_degrees": [171.4], "iao_charge": -0.85, "iao_charge_in_the_clean_stack": -0.87}], "new_bonds_angstrom": {"O124–Zr150": 2.27, "Zr126–O207": 2.57, "Zr136–O290": 2.03, "O165–Zr274": 2.25, "Zr204–O290": 2.3, "O244–Zr253": 2.43, "Zr287–O290": 2.18}, "broken_bonds_angstrom": {"Zr136–O165": 3.35, "Zr150–O178": 2.9, "Zr253–O259": 3.29}, "largest_move_of_a_host_atom_angstrom": {"within 5 Å": 0.67, "beyond": 0.74}, "included_correction_for_periodic_images_eV": -0.69, "near_atoms_angstrom": {"O290": [0.0, 0.0, 0.0], "Zr136": [-0.01, -1.98, -0.47], "Zr287": [-2.07, 0.68, -0.05], "Zr204": [2.24, 0.38, 0.34], "O227": [-0.66, 2.45, -0.15], "O124": [-1.88, -1.24, -1.24], "O219": [1.3, 0.85, 2.14], "O288": [2.04, -1.69, -0.17], "O226": [-0.35, -2.65, 1.39], "Zr126": [0.27, 2.59, 1.54], "O238": [0.45, -1.68, -2.52], "O212": [-1.89, 1.27, -2.11], "O207": [-2.05, 1.55, 1.88], "O128": [0.42, 1.01, -3.08], "O248": [-3.06, -0.76, 1.02], "Zr176": [-1.18, -0.49, -3.13], "O137": [2.07, 2.63, 0.59], "O167": [-0.84, -3.95, -0.68], "O261": [-4.14, 0.29, -1.25], "Zr150": [-3.95, -1.86, -0.57], "Zr168": [3.29, -2.98, -1.24], "O165": [1.9, -4.67, -1.03], "O247": [4.94, -1.72, -0.66], "Zr148": [2.44, 4.74, 0.21], "O218": [-4.34, -1.8, -2.65], "O246": [-3.72, -3.91, -0.89], "Si222": [-3.44, -3.33, 3.08], "O178": [-4.51, -3.28, 1.89], "O197": [-3.41, 2.61, -4.15], "Zr274": [1.38, 5.38, -3.05], "O244": [-4.32, 4.38, -2.23], "O179": [-3.09, -4.66, -3.66], "Zr250": [4.75, -4.54, 2.29], "O231": [-1.79, 4.86, -5.33], "Zr253": [-3.74, 4.52, -4.59], "O121": [-3.61, 3.46, -6.47], "O195": [5.21, 5.11, -5.05], "Zr260": [-4.49, -3.37, -7.34], "Si189": [-3.97, 4.05, -7.94], "O259": [-4.33, -5.29, -7.64]}}, "change of HSE06's formation energy in a cell of twice the area, eV": -0.59}], "to_add_to_HSE06's_formation_energies_eV": {"with O from amorphous ZrO₂ that is in equilibrium with the element Zr": 5.16, "with O from amorphous SiO₂ that is in equilibrium with the element Si": 4.29}, "charges_tried_and_not_held": {"HSE06": {"−1": "a hole lay in the stack's own filled states, wholly or in part"}, "r²SCAN": {"−1": "a hole lay in the stack's own filled states, wholly or in part"}}, "agreement_of_the_functionals": {"formation_energies_of_one_sign": "1 of 1"}, "run_times": ["r²SCAN relaxation in our DFT code, 9 runs (289 to 290 atoms): 106 to 665 s each on 16 vCPUs (AMD EPYC, AMD EPYC 9755, Intel Xeon).", "search of the defect's forms with the learned potential PET-MAD, 2 runs (290 atoms): 297 to 316 s each on 16 vCPUs (Intel Xeon).", "r²SCAN single point with a search for lower states in our DFT code, 2 runs (289 to 290 atoms): 267 to 319 s each on 16 vCPUs (AMD EPYC).", "r²SCAN rough single points on the proposed forms in our DFT code, 4 runs (290 atoms): 88 to 287 s each on 16 vCPUs (AMD EPYC, AMD EPYC 9755, Intel Xeon).", "relaxations with a learned potential, and not DFT, 2 runs (290 atoms): 10 to 17 s each on one shared H100.", "HSE06 relaxation in our DFT code (289 atoms): 528 s on 32 vCPUs (AMD EPYC).", "HSE06 single point with a search for lower states in our DFT code (289 atoms): 1,065 s on 32 vCPUs (AMD EPYC).", "HSE06 relaxation in our DFT code, 4 runs (290 to 579 atoms): 25 to 105 s each on one H100.", "HSE06 single point with a search for lower states in our DFT code (290 atoms): 60 s on one H100.", "HISS single point with a search for lower states in our DFT code (290 atoms): 129 s on one H100.", "HISS single point with a search for lower states in our DFT code (289 atoms): 1,199 s on 32 vCPUs (AMD EPYC).", "TASK single point with a search for lower states in our DFT code (290 atoms): 18 s on one H100.", "TASK single point with a search for lower states in our DFT code (289 atoms): 371 s on 16 vCPUs (AMD EPYC).", "r²SCAN relaxation in our DFT code (289 atoms): 21 s on one H100."]}